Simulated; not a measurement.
{"material": "IrSi on AlGaSb₂(001)", "family": "semiconductors under one contact", "design": {"semiconductor": "AlGaSb2", "face": "(001)", "contact": "IrSi"}, "name": "IrSi on AlGaSb₂(001)", "semiconductor": "AlGaSb2", "semiconductor_face": "(001)", "contact": "IrSi", "contact_structure": "MnP type", "contact_space_group": "Pnma", "spin": "none, so any magnetic order is left out", "terminating_element": null, "segregated_element": null, "method": "Periodic cells of alternating semiconductor and contact, each with two interfaces and its own orientation of the contact, which takes the strain. The learned potential PET-MAD chose each cell's endings and arrangement. Our DFT code then relaxed all but the semiconductor's middle in r²SCAN (PAW, 480 eV). A barrier joins r²SCAN's Fermi level to the bulk's HSE06 band edges through the electrostatic potential in that middle, with spin–orbit coupling in the valence edge. It and the interface energy are means of the cell's two interfaces. The interface energy is against the bulk semiconductor and the strained contact, whose strain energy is the learned potential's, at the chemical potentials given, which are in the middle of any range that is left free, and against the pure element for any added atoms. That with no reservoir has each cell at the potentials that favour it least, of those that the two crystals allow with the difference between the two mixed elements held as given. A relaxation has settled once its forces are under 0.12 eV/Å and the next step promises under 0.03 eV, or once they are under 0.35 eV/Å and two steps have gained under 0.03 eV.", "check_against_measurements": {"summary": "The calculated electron barriers were compared with 84 published values, for cleanly laid metals and a few silicides on 16 semiconductors, and their difference between two semiconductors under one contact was 0.42 eV off (root mean square), or 0.38 eV without two partly finished cases. Diamond, SiC, GaN and ZnO were then set aside, as their barriers had been 0.6 to 1.2 eV off in separate checks of changing the contact, and on the other eleven it was 0.30 eV off, against 0.58 eV for predicting none, with barriers that were 0.16 eV too low on average, and nearly 0.4 eV on ZnS, ZnTe and CdTe. The difference between two contacts on one III–V crystal was worse than predicting none, and so was that between two nitrides or other such compounds on Si or Ge. On Ge, counting a later comparison, six of the seven contacts that were calculated under 0.35 eV measure 0.49 to 0.60. The ordered alloys, InAs, GaSb, AlSb, AlP, BP, BAs, BeTe, CdSe, the polar faces of CdS, compound contacts on any of these but Si and Ge, hole barriers, interface energies and the effect of changing the face are unchecked.", "properties": {"electron barrier": {"bar": "missed, with an error in a change of 0.42 eV, against a bar of 0.40 and 1.50 for predicting no change, once two partly finished cases are counted", "least_change_taken_as_resolved": "0.45 eV"}}, "failed": {"a barrier's change between two contacts on one III–V crystal": "an error in a change of 0.22 eV, against a bar of 0.40 and 0.17 for predicting no change", "a barrier's change between two nitrides or other such compounds on Si or Ge": "an error in a change of 0.36 eV, against a bar of 0.40 and 0.26 for predicting no change"}}, "notes": ["every interface is clean and at 0 K; the search lets the outer 3 to 4 Å of each crystal mix, which for a reactive metal can take up most or all of the contact, as that may be only 11 Å thick", "the search is short and can miss the lowest arrangement, and the barriers have no image lowering or band bending", "the k-mesh is shifted to leave out the zone's centre, so states at a band's very edge aren't sampled; a negative barrier means that the Fermi level lies in the band, and its size is rough", "VASP supplied the band edges' small steps from the k-mesh to the true extrema, and the spin–orbit shift", "the two mixed elements' chemical potentials differ as the energies of formation of AlSb and GaSb do, or as nearly as the contact allows", "AlGaSb₂ is an ordered crystal, which stands for the alloy with equal parts", "a parent compound's calculated gap is 0.2 to 0.4 eV too narrow, so this crystal's is probably narrower than the real alloy's"], "caution": "Some of these results are doubtful; see the notes after them.", "electron_barrier_eV": 0.35, "hole_barrier_eV": 0.5, "hse06_band_gap_eV": 0.85, "interface_energy_J_per_m2": 0.71, "interface_energy_with_no_reservoir_J_per_m2": 1.19, "values_are": "means over the cells", "cells_without_a_result": 0, "barrier_standard_error_eV": 0.16, "barrier_standard_error_is": "from the difference between a cell's two interfaces", "chemical_potentials_against_the_elements_eV": {"Al": -0.3, "Ga": -0.23, "Sb": -0.23, "Ir": -0.73, "Si": -0.73}, "cells": [{"contact_face": "(110)", "contact_strains_percent": [-1.7, -4.1], "area_angstrom2": 38.0, "formula": "Al11Ga8Ir18Sb16Si17", "electron_barrier_eV": 0.3, "hole_barrier_eV": 0.55, "interface_energy_J_per_m2": 0.6, "rough_electron_barriers_at_the_semiconductors_upper_and_lower_faces_from_the_field_in_its_middle_eV": [0.23, 0.37], "k_mesh": [4, 4, 1], "largest_force_eV_per_angstrom": 0.035, "relaxation_settled": true, "thickest_mixed_layer_angstrom": 0.0, "contact_atoms": 35, "contact_atoms_over_3.6_angstrom_from_the_semiconductors": 19, "structure_from_the_learned_potential": {"lattice_angstrom": [[4.358, 4.358, 0.0], [-4.358, 4.358, 0.0], [0.374, 1.783, 38.515]], "species": ["Si", "Si", "Ir", "Ir", "Si", "Si", "Ir", "Ir", "Si", "Al", "Al", "Al", "Sb", "Sb", "Ga", "Ga", "Sb", "Sb", "Al", "Al", "Sb", "Sb", "Ga", "Ga", "Sb", "Sb", "Al", "Al", "Sb", "Sb", "Ga", "Ga", "Sb", "Sb", "Al", "Al", "Sb", "Sb", "Ga", "Ga", "Sb", "Sb", "Al", "Al", "Ir", "Ir", "Si", "Si", "Ir", "Ir", "Si", "Si", "Ir", "Ir", "Si", "Si", "Ir", "Ir", "Si", "Si", "Ir", "Ir", "Si", "Si", "Ir", "Ir", "Si", "Si", "Ir", "Ir"], "cartesian_positions_angstrom": [[-1.147, 4.402, -14.927], [1.248, 3.301, -14.462], [-1.031, 6.583, -13.917], [-0.907, 2.311, -13.883], [-4.323, 4.406, -13.521], [1.181, 6.416, -13.136], [2.246, 4.396, -12.379], [-2.262, 4.168, -12.306], [0.028, 3.699, -12.146], [-1.982, 6.432, -11.278], [-4.325, 4.398, -10.966], [-2.112, 2.106, -10.768], [0.163, 2.215, -9.253], [-0.013, 6.517, -9.243], [0.003, -0.004, -7.704], [-0.007, 4.362, -7.664], [2.179, 4.358, -6.152], [-2.179, 4.358, -6.152], [2.179, 2.179, -4.608], [2.179, 6.537, -4.608], [0.0, 6.537, -3.064], [0.0, 2.179, -3.064], [0.0, 0.0, -1.532], [0.0, 4.358, -1.532], [2.179, 4.358, 0.0], [-2.179, 4.358, 0.0], [2.179, 2.179, 1.544], [2.179, 6.537, 1.544], [0.0, 6.537, 3.088], [0.0, 2.179, 3.088], [0.0, 0.0, 4.62], [0.0, 4.358, 4.62], [2.179, 4.358, 6.152], [-2.179, 4.358, 6.152], [2.178, 2.185, 7.674], [2.162, 6.531, 7.681], [-0.014, 6.581, 9.238], [-0.005, 2.157, 9.23], [-0.068, 4.356, 10.678], [-4.282, 4.393, 10.812], [2.073, 4.39, 12.283], [-2.01, 4.35, 12.538], [0.021, 7.215, 13.038], [0.005, 1.251, 14.022], [-2.1, 6.585, 14.046], [2.033, 6.367, 14.067], [-0.165, 5.453, 14.933], [2.211, 4.339, 15.279], [0.133, 7.787, 15.549], [0.121, 3.234, 15.706], [-3.062, 5.489, 16.226], [-2.103, 3.107, 16.589], [3.336, 5.269, 17.161], [-0.957, 5.28, 17.254], [1.181, 4.234, 17.702], [-0.82, 7.505, 18.16], [1.371, 6.483, 18.604], [1.362, 2.087, 18.654], [-1.987, 4.246, 19.191], [-0.856, 1.894, 19.61], [0.176, 8.416, 20.137], [0.177, 4.076, 20.12], [2.362, 3.036, 20.641], [0.375, 6.274, 21.104], [2.565, 5.246, 21.605], [-1.79, 5.257, 21.622], [-0.74, 3.064, 22.101], [0.346, 0.677, 22.583], [1.415, 7.244, 23.084], [1.386, 2.854, 23.122]]}, "structure_relaxed_in_r2scan": {"lattice_angstrom": [[4.358, 4.358, 0.0], [-4.358, 4.358, 0.0], [0.275, 1.887, 38.444]], "species": ["Si", "Si", "Ir", "Ir", "Si", "Si", "Ir", "Ir", "Si", "Al", "Al", "Al", "Sb", "Sb", "Ga", "Ga", "Sb", "Sb", "Al", "Al", "Sb", "Sb", "Ga", "Ga", "Sb", "Sb", "Al", "Al", "Sb", "Sb", "Ga", "Ga", "Sb", "Sb", "Al", "Al", "Sb", "Sb", "Ga", "Ga", "Sb", "Sb", "Al", "Al", "Ir", "Ir", "Si", "Si", "Ir", "Ir", "Si", "Si", "Ir", "Ir", "Si", "Si", "Ir", "Ir", "Si", "Si", "Ir", "Ir", "Si", "Si", "Ir", "Ir", "Si", "Si", "Ir", "Ir"], "cartesian_positions_angstrom": [[-1.118, 4.368, -14.94], [1.243, 3.251, -14.423], [-1.019, 6.557, -13.899], [-0.904, 2.289, -13.827], [-4.353, 4.362, -13.53], [1.17, 6.427, -13.092], [2.242, 4.408, -12.349], [-2.275, 4.162, -12.284], [0.018, 3.7, -12.135], [-1.919, 6.426, -11.307], [-4.336, 4.485, -10.978], [-2.084, 2.132, -10.76], [0.236, 2.27, -9.228], [0.032, 6.505, -9.233], [0.007, 0.016, -7.723], [-0.012, 4.398, -7.635], [2.179, 4.358, -6.152], [-2.179, 4.358, -6.152], [2.179, 2.179, -4.608], [2.179, 6.537, -4.608], [0.0, 6.537, -3.064], [0.0, 2.179, -3.064], [0.0, 0.0, -1.532], [0.0, 4.358, -1.532], [2.179, 4.358, 0.0], [-2.179, 4.358, 0.0], [2.179, 2.179, 1.544], [2.179, 6.537, 1.544], [0.0, 6.537, 3.088], [0.0, 2.179, 3.088], [0.0, 0.0, 4.62], [0.0, 4.358, 4.62], [2.179, 4.358, 6.152], [-2.179, 4.358, 6.152], [2.203, 2.187, 7.682], [2.176, 6.53, 7.689], [0.01, 6.587, 9.252], [0.017, 2.178, 9.21], [-0.055, 4.355, 10.68], [-4.282, 4.432, 10.823], [2.103, 4.326, 12.259], [-2.011, 4.293, 12.518], [0.034, 7.159, 13.035], [0.016, 1.21, 14.053], [-2.086, 6.511, 14.037], [2.04, 6.296, 14.063], [-0.129, 5.393, 14.94], [2.23, 4.277, 15.287], [0.148, 7.736, 15.527], [0.156, 3.188, 15.735], [-3.038, 5.438, 16.221], [-2.081, 3.083, 16.619], [3.357, 5.253, 17.138], [-0.936, 5.264, 17.246], [1.216, 4.233, 17.717], [-0.814, 7.494, 18.163], [1.375, 6.468, 18.617], [1.374, 2.084, 18.656], [-1.993, 4.237, 19.171], [-0.839, 1.926, 19.601], [0.171, 8.453, 20.116], [0.165, 4.11, 20.114], [2.366, 3.098, 20.604], [0.327, 6.312, 21.088], [2.518, 5.296, 21.575], [-1.853, 5.304, 21.57], [-0.81, 3.105, 22.058], [0.302, 0.748, 22.53], [1.356, 7.302, 23.082], [1.319, 2.921, 23.107]]}}, {"contact_face": "(100)", "contact_strains_percent": [-1.7, -5.3], "area_angstrom2": 38.0, "formula": "Al12Ga9Ir20Sb17Si17", "electron_barrier_eV": 0.4, "hole_barrier_eV": 0.45, "interface_energy_J_per_m2": 0.82, "rough_electron_barriers_at_the_semiconductors_upper_and_lower_faces_from_the_field_in_its_middle_eV": [0.07, 0.72], "k_mesh": [4, 4, 1], "largest_force_eV_per_angstrom": 0.066, "relaxation_settled": true, "thickest_mixed_layer_angstrom": 0.0, "contact_atoms": 37, "contact_atoms_over_3.6_angstrom_from_the_semiconductors": 24, "structure_from_the_learned_potential": {"lattice_angstrom": [[4.358, 4.358, 0.0], [-4.358, 4.358, 0.0], [2.623, 0.436, 41.01]], "species": ["Ir", "Ir", "Ir", "Ir", "Si", "Si", "Si", "Si", "Ir", "Ir", "Ir", "Ir", "Al", "Sb", "Al", "Al", "Sb", "Sb", "Ga", "Ga", "Sb", "Sb", "Al", "Al", "Sb", "Sb", "Ga", "Ga", "Sb", "Sb", "Al", "Al", "Sb", "Sb", "Ga", "Ga", "Sb", "Sb", "Al", "Al", "Sb", "Sb", "Ga", "Ga", "Sb", "Sb", "Ga", "Al", "Al", "Al", "Si", "Ir", "Ir", "Ir", "Ir", "Si", "Si", "Si", "Si", "Ir", "Ir", "Ir", "Ir", "Si", "Si", "Si", "Si", "Ir", "Ir", "Ir", "Ir", "Si", "Si", "Si", "Si"], "cartesian_positions_angstrom": [[-1.314, 7.224, -16.105], [0.862, 5.05, -16.084], [-0.649, 1.352, -16.048], [-2.829, 3.53, -15.994], [0.892, 2.898, -14.994], [-1.284, 5.072, -14.974], [-0.243, 8.279, -14.17], [1.948, 6.123, -14.144], [-1.803, 6.742, -13.249], [0.367, 4.553, -13.209], [-0.228, 1.714, -13.177], [-2.456, 3.961, -13.07], [0.382, 6.713, -11.914], [2.528, 4.525, -11.612], [-0.826, 3.301, -11.331], [-2.739, 5.734, -11.212], [-0.337, 6.444, -9.322], [0.04, 2.181, -9.114], [-0.051, -0.141, -7.738], [0.057, 4.407, -7.693], [2.179, 4.358, -6.152], [-2.179, 4.358, -6.152], [2.179, 2.179, -4.608], [2.179, 6.537, -4.608], [0.0, 6.537, -3.064], [0.0, 2.179, -3.064], [0.0, 0.0, -1.532], [0.0, 4.358, -1.532], [2.179, 4.358, 0.0], [-2.179, 4.358, 0.0], [2.179, 2.179, 1.544], [2.179, 6.537, 1.544], [0.0, 6.537, 3.088], [0.0, 2.179, 3.088], [0.0, 0.0, 4.62], [0.0, 4.358, 4.62], [2.179, 4.358, 6.152], [-2.179, 4.358, 6.152], [2.173, 2.183, 7.67], [2.18, 6.533, 7.687], [0.008, 2.193, 9.233], [-0.016, 6.554, 9.227], [-0.082, 4.382, 10.752], [-4.282, 4.375, 10.77], [2.172, 4.385, 12.26], [-2.155, 4.084, 12.394], [1.659, 2.074, 13.503], [1.461, 5.59, 14.542], [-0.663, 7.914, 14.561], [-1.882, 4.32, 15.179], [0.18, 2.272, 15.336], [-1.941, 6.592, 16.321], [0.875, 7.206, 16.348], [0.258, 4.405, 16.385], [3.067, 5.092, 16.393], [-3.468, 5.021, 17.36], [-1.333, 2.885, 17.43], [-0.284, 6.074, 18.173], [1.915, 3.899, 18.189], [-3.089, 3.277, 19.227], [-0.902, 1.098, 19.241], [-2.416, 6.118, 19.244], [-0.234, 3.941, 19.286], [-0.863, 7.674, 20.272], [1.322, 5.498, 20.278], [-1.944, 4.406, 21.06], [0.234, 2.228, 21.064], [0.866, 7.218, 22.075], [3.043, 5.043, 22.087], [-1.987, 6.547, 22.103], [0.197, 4.37, 22.134], [-3.526, 5.005, 23.141], [-1.342, 2.83, 23.151], [-0.25, 6.095, 23.934], [1.926, 3.922, 23.938]]}, "structure_relaxed_in_r2scan": {"lattice_angstrom": [[4.358, 4.358, 0.0], [-4.358, 4.358, 0.0], [2.694, 0.499, 40.953]], "species": ["Ir", "Ir", "Ir", "Ir", "Si", "Si", "Si", "Si", "Ir", "Ir", "Ir", "Ir", "Al", "Sb", "Al", "Al", "Sb", "Sb", "Ga", "Ga", "Sb", "Sb", "Al", "Al", "Sb", "Sb", "Ga", "Ga", "Sb", "Sb", "Al", "Al", "Sb", "Sb", "Ga", "Ga", "Sb", "Sb", "Al", "Al", "Sb", "Sb", "Ga", "Ga", "Sb", "Sb", "Ga", "Al", "Al", "Al", "Si", "Ir", "Ir", "Ir", "Ir", "Si", "Si", "Si", "Si", "Ir", "Ir", "Ir", "Ir", "Si", "Si", "Si", "Si", "Ir", "Ir", "Ir", "Ir", "Si", "Si", "Si", "Si"], "cartesian_positions_angstrom": [[-1.413, 7.162, -16.111], [0.768, 4.98, -16.086], [-0.735, 1.3, -16.035], [-2.914, 3.475, -15.973], [0.792, 2.834, -14.966], [-1.366, 5.029, -14.936], [-0.311, 8.26, -14.165], [1.875, 6.096, -14.134], [-1.86, 6.757, -13.275], [0.336, 4.539, -13.238], [-0.33, 1.666, -13.16], [-2.541, 3.915, -13.072], [0.293, 6.681, -11.938], [2.414, 4.466, -11.519], [-0.9, 3.274, -11.336], [-2.893, 5.703, -11.289], [-0.205, 6.484, -9.3], [0.097, 2.221, -9.11], [-0.042, -0.095, -7.73], [0.06, 4.427, -7.668], [2.179, 4.358, -6.152], [-2.179, 4.358, -6.152], [2.179, 2.179, -4.608], [2.179, 6.537, -4.608], [0.0, 6.537, -3.064], [0.0, 2.179, -3.064], [0.0, 0.0, -1.532], [0.0, 4.358, -1.532], [2.179, 4.358, 0.0], [-2.179, 4.358, 0.0], [2.179, 2.179, 1.544], [2.179, 6.537, 1.544], [0.0, 6.537, 3.088], [0.0, 2.179, 3.088], [0.0, 0.0, 4.62], [0.0, 4.358, 4.62], [2.179, 4.358, 6.152], [-2.179, 4.358, 6.152], [2.192, 2.179, 7.676], [2.185, 6.535, 7.686], [0.021, 2.164, 9.221], [0.006, 6.568, 9.232], [-0.026, 4.36, 10.692], [-4.239, 4.374, 10.804], [2.177, 4.398, 12.271], [-2.068, 4.111, 12.361], [1.554, 2.056, 13.453], [1.422, 5.552, 14.585], [-0.732, 7.887, 14.59], [-1.891, 4.341, 15.159], [0.167, 2.28, 15.34], [-1.992, 6.561, 16.339], [0.862, 7.226, 16.33], [0.2, 4.385, 16.429], [3.067, 5.097, 16.399], [-3.49, 5.015, 17.354], [-1.367, 2.878, 17.418], [-0.289, 6.089, 18.161], [1.902, 3.908, 18.179], [-3.098, 3.289, 19.198], [-0.911, 1.105, 19.226], [-2.41, 6.139, 19.241], [-0.236, 3.962, 19.288], [-0.871, 7.689, 20.258], [1.315, 5.512, 20.263], [-1.954, 4.418, 21.048], [0.222, 2.242, 21.049], [0.851, 7.23, 22.029], [3.032, 5.055, 22.048], [-2.005, 6.553, 22.08], [0.182, 4.378, 22.117], [-3.546, 5.013, 23.114], [-1.363, 2.836, 23.127], [-0.27, 6.101, 23.906], [1.907, 3.93, 23.911]]}}], "notes_on_the_results": {"notes": ["at electron barriers under 0.15 eV the Fermi level is inside r²SCAN's own conduction band, whose electrons may hold the barrier up", "the search could add or remove atoms at the chemical potentials given, as if from a reservoir, and the interface energy includes what that gained; had the two crystals been their only source, with pure elements left over or the alloy's proportions shifted, the same cells would give 1.19 J/m², or less if those elements reacted in turn", "the learned potential has this contact's own cell up to 5% from r²SCAN's, so its choice of cells, and the strain energy that the interface energy rests on, are less sure", "along (001) this ordered alloy is a stack of pure planes, and the search tried only three of each face's four endings, so which parent compound's layer meets the contact, and a surplus of up to a plane, may come from that limit or from only a slight preference"]}, "run_times": ["structure search with the learned potential PET-MAD, 2 runs (70 to 75 atoms): 392 to 646 s each on 16 vCPUs (AMD EPYC).", "r²SCAN relaxation in our DFT code, 2 runs (70 to 75 atoms): 51 to 65 s each on 16 vCPUs (AMD EPYC).", "r²SCAN single point in our DFT code (70 atoms): 147 s on 16 vCPUs (AMD EPYC).", "r²SCAN single point in our DFT code (75 atoms): 49 s on 16 vCPUs (AMD EPYC)."]}